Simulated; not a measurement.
{"formula": "ScIr", "space_group": "Pm-3m", "property": "relaxed structure and ground state", "method": {"name": "optB88-vdW", "program": "VASP 6.6.1", "in_general": "The crystal is relaxed with density functional theory in VASP, a plane-wave PAW code, using optB88-vdW, a nonlocal van der Waals functional, with spin. DFT starts from a learned potential's guess (PET-MAD or PET-OMat) where that lies near the starting structure, and from the starting structure too where the guess goes far. A few collinear magnetic orders are tried wherever a moment survives, and the relaxation keeps the starting symmetry unless such an order lowers it. All this is at 0 K, for perfectly ordered crystals, without zero-point energy, spin–orbit coupling or a Hubbard U. VASP gives the energies, forces and stresses, and our own optimiser moves the atoms and the cell, with the stress corrected for the finite cutoff."}, "structure": {"cell": {"a": 3.222}, "sites": [["Sc", "1a", 0, 0, 0], ["Ir", "1b", 0.5, 0.5, 0.5]], "relaxed_in": "optB88-vdW", "starting_structure": "a measured one from the Crystallography Open Database", "before_relaxation": {"space_group": "Pm-3m", "cell": {"a": 3.206}, "sites": [["Sc", "1a", 0, 0, 0], ["Ir", "1b", 0.5, 0.5, 0.5]]}}, "values": {"volume_Å3_per_atom": 16.73, "density_g_per_cm3": 11.77, "formation_energy_eV_per_atom": -1.135, "band_gap_eV": 0.0, "magnetic_order": "none"}, "measured": ["Measured at an unlisted temperature: a = 3.206 Å (Transactions of the Metallurgical Society of AIME 224, 1082, 1962; COD 1537629). The relaxed volume is 1.5% larger."], "notes_on_the_results": {"notes": ["Relaxed ScIr: space group Pm-3m, 2 atoms in the primitive cell, 16.73 Å³ per atom, 11.77 g/cm³", "Neighbours: Sc has 8 Ir at 2.79 Å and 6 Sc at 3.22 Å. Ir has 8 Sc at 2.79 Å and 6 Ir at 3.22 Å.", "Formation energy: −1.135 eV per atom, from hcp Sc (space group P6_3/mmc) and fcc Ir (space group Fm-3m).", "Magnetism: no moments. No lower state came from starting with parallel spins.", "Band gap (optB88-vdW): none, as the valence and conduction bands overlap, by at least 0.55 eV. The density of states at the Fermi level, averaged over about 0.1 eV, is 0.26 per eV per atom."]}, "run_times": {"this_calculation": ["VASP, optB88-vdW single point, 3 runs (2 atoms, light settings): from 12 s (1,372 k-points) to 46 s (128 k-points, spin-polarised) on 16 vCPUs, summing to 77 s.", "The learned potential PET-OMat, finite-difference Hessian to precondition DFT's relaxation, 2 runs (2 atoms): 4 s each on 4 vCPUs (AMD EPYC).", "VASP, optB88-vdW relaxation, 2 runs (2 atoms, 3 steps): 43 s (1,372 k-points) and 51 s (3,456 k-points) on 16 vCPUs (AMD EPYC).", "VASP, optB88-vdW single point with band energies (2 atoms, 1,372 k-points, bands at 521 k-points): 43 s on 16 vCPUs (Intel Xeon).", "Together these used 58 vCPU-minutes."]}}